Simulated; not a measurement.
{"formula": "NpTe2Br2", "space_group": "C2/m", "property": "Bader charges", "method": {"name": "r²SCAN+rVV10, with Bader's analysis of the density", "program": "our DFT code", "known_error": "In our tests on over 100 crystals, our DFT code's and VASP's mean charges of an element differed by 0.01 e in the median, and by about 0.3 e at most, in perchlorates, where our DFT code's match a calculation with all the electrons."}, "notes": ["A Bader charge is not an oxidation state: in a salt it's usually smaller, and in an alloy it also counts how the atoms share the space.", "Our own script averages the atoms' charges, and gives any maximum of the density on a bond between two like atoms of a non-metal or metalloid to those atoms.", "The values leave out spin–orbit coupling.", "The remaining notes are on the crystal's structure and ground state.", "A partly filled 5f shell has several states in r²SCAN, and a calculation can end in one that is up to 0.1 eV per atom above the lowest, with another gap and another ranking of the magnetic orders.", "The ground state's moments on neptunium are the spins alone, without the orbital moments that spin–orbit coupling brings. The real moments on neptunium, and their order, may be quite different, or they may vanish.", "r²SCAN puts the filled 5f levels of neptunium too high and the empty ones too low, so the real gap may be much wider than r²SCAN's, as it was by 1.5 to 2 eV in our tests of three dioxides.", "r²SCAN+rVV10 can choose the wrong magnetic order, or give one to a crystal that really has none."], "caution": "The crystal's structure or ground state is in some doubt; see the notes after the results.", "values": {"mean_charges_e": {"Np": 1.86, "Te": -0.29, "Br": -0.64}, "mean_basin_volumes_Å3": {"Np": 21.0, "Te": 39.7, "Br": 35.8}}, "structure": {"cell": {"a": 7.204, "b": 14.483, "c": 7.317, "beta": 114.9}, "sites": [["Np", "4g", 0, 0.1555, 0], ["Te", "4i", 0.1326, 0, 0.348], ["Te", "4i", 0.3532, 0, 0.1304], ["Br", "8j", 0.2147, 0.2115, 0.7496]], "relaxed_in": "r²SCAN+rVV10", "starting_structure": "a calculated one from the Alexandria database"}, "ground_state": {"method": "r²SCAN+rVV10", "program": "our DFT code", "energy_above_hull_meV_per_atom": 113, "magnetic_order": "antiferromagnetic"}, "notes_on_the_results": {"notes": ["The remaining notes are on the crystal's structure and ground state.", "A distortion to a lower symmetry strains the crystal by up to 0.3% and shifts atoms by up to 0.05 Å, which is averaged out in the structure that is given."]}, "run_times": {"this_property": ["Our DFT code, r²SCAN+rVV10 single point with Bader charges (20 atoms, 160 k-points, spin-polarised): 35 min on 16 vCPUs (Intel Xeon)."]}}